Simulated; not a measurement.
{"title": "HCl replacing SH on (*N)₂(*NH)Si(SH), on β-Si₃N₄(0001) with 6.0 NH₂ and 6.0 NH per nm²", "sort": "exchange of an end group", "process": "chemical etching, by neutral molecules or atoms in a vacuum, with no ions, light or solvent", "equation": "(*N)₂(*NH)Si(SH) + HCl(g) → (*N)₂(*NH)SiCl + H₂S(g)", "notation": "A star marks an atom that is bound to the rest of the solid, a dot a dangling bond, and (g) one molecule or atom in the gas.", "surface": "β-Si₃N₄(0001) with 6.0 NH₂ and 6.0 NH per nm². On the reacting Si atom, SH took the place of NH₂.", "molecules": ["HCl, hydrogen chloride"], "series": [{"series": "A molecule breaks one of a surface atom's bonds (the proton's relay: none; the surface: β-Si₃N₄(0001) with 6.0 NH₂ and 6.0 NH per nm²; the site: 1; the bond: to SH; the atom's end groups: (SH); the atom's bonds to the solid: 3)", "what_changes": "the etchant", "here": "HCl"}, {"series": "A molecule breaks one of a surface atom's bonds (the etchant: HCl; the proton's relay: none; the surface: β-Si₃N₄(0001) with 6.0 NH₂ and 6.0 NH per nm²; the site: 1; the atom's bonds to the solid: 3; the kind of bond: an end group's)", "what_changes": "the atom's end groups", "here": "(SH), bond to SH"}, {"series": "A molecule breaks one of a surface atom's bonds (the etchant: HCl; the proton's relay: none; the atom's end groups: (SH); the atom's bonds to the solid: 3; the kind of bond: an end group's)", "what_changes": "the surface and its site", "here": "β-Si₃N₄(0001) with 6.0 NH₂ and 6.0 NH per nm²; site 1; (*N)₂(*NH)Si(SH); bond to SH"}], "method": {"slab": "The slab was cut from the bulk crystal, with five atomic planes. Its lowest layers are held at the bulk's places, and their cut bonds are capped with H. Its top was annealed with the learned potential PET-MAD-S 1.6, and r²SCAN+rVV10 then chose among several forms. For this record DFT relaxed all but the 60 held atoms of the slab's 158 (Si₄₅N₆₈H₄₄S), in a periodic cell of 13.16 by 13.16 Å at 120° (1.50 nm²) that is 25 Å high. The cell's sides and the held atoms' places were set beforehand, with our DFT code, another plane-wave PAW code.", "dft": "Plane-wave PAW DFT in VASP 6.6.1, with a cutoff of 500 eV, the Γ point alone, Gaussian smearing of 0.01 eV and a dipole correction. Each gas is one molecule in a box, at the same cutoff. The PAW datasets are VASP's Cl_h, H_GW, N_GW_new, S_h and Si, whose projectors are applied in real space on slabs. Structures were converged on r²SCAN+rVV10's own forces, to 0.03 eV/Å unless a doubt says otherwise, by our optimiser, in which a learned potential only chooses the next point. Each energy is then a single point from a fresh start, with its total moment held at a whole number. Where a closed shell on a slab had orbitals that polarise easily, or a narrow gap, a start with opposed moments was tried too, and a triplet if that won, if the gap was narrow or, in r²SCAN+rVV10, if one atom had filled and empty levels close together. A molecule with a small gap was tried at other total moments. Other methods began from r²SCAN+rVV10's moments, and on a slab kept an open shell's total. The lowest state is given, and that search can miss a lower one. The values in HSE06-D3(BJ), rev-vdW-DF2 and RPBE are such single points on r²SCAN+rVV10's structures, and not those methods' own minima or saddles. RPBE has no dispersion term, so can put a state that dispersion binds, as it does a large adsorbed molecule, far too high. Short launches in RPBE start each run, seed its spins, and print the charges of r²SCAN+rVV10's orbitals, which they then hold still. Their energies and forces, of which VASP can warn, aren't used. HSE06's exact exchange is on VASP's coarser grid (PRECFOCK = Fast), which by an estimate puts about 1% of such cases off by 0.02 to 0.05 eV, or over 10% of a small value.", "search": "Paths were searched with the potential PET-MAD (PET-MAD-S 1.6, learned from r²SCAN without spin), with D3(BJ) added. From 1 choice of reacting atoms it relaxed 151 poses with the bonds half made, tried to climb from 1 of them to saddles, and drove the bonds from 16 other starts, and found 12 paths, repeats included. 4 of the lowest paths were then tried in DFT. The record gives one that runs downhill from the gas if there is one, and otherwise the lowest, preferring those without side reactions. Each saddle has a negative curvature in DFT, and was followed down on both sides. A lower path, or another reaction altogether, may exist. Any barrier between the gas and the path's start wasn't searched for in DFT. Beside those counts, a second search from 21 new starts, with another learned potential, offered DFT two further paths. The lowest product was also sought by a second search, from new starts. Adsorbed forms were then sought again, by 113 relaxations on PET-MAD, this time also keeping those in which a proton passes to a base. Some began on the nearby NH₂ groups, which was only tried for hydrogen halides. DFT relaxed 3 of the new forms, which gave the adsorbed complex.", "clusters": "A value “on a cluster” is the slab's in HSE06-D3(BJ), plus the named method's less HSE06-D3(BJ)'s on H11ClN4SSi2, which is cut from each structure around the reacting atoms, with H on its 6 cut bonds. A gas is its own cluster. Those runs are PySCF's, all-electron and scalar-relativistic (X2C), with density fitting and no counterpoise correction. The functionals are in x2c-TZVPPall with added diffuse functions, and the VV10 and rVV10 terms are evaluated on densities that were converged without them. CCSD(T) is on restricted Hartree–Fock orbitals in x2c-TZVPPall, with a frozen core, and without the empty natural orbitals that MP2 and HSE06 hardly fill. MP2 adds those orbitals and the step to x2c-QZVPPall with diffuse functions, without extrapolating. Whatever the cluster leaves out, such as most of a molecule's binding by dispersion, stays the hybrid's. As a test of the cut, the change from r²SCAN+rVV10 to HSE06-D3(BJ) in the barrier differs by 0.03 eV between cluster and slab, or 1% of that value. In six steps of deposition, ωB97M-V's values on a cluster lay a mean 0.07 eV (6%) from its values on the whole slab in our DFT code, mostly binding more, and 0.19 eV (25%) for one adsorption.", "zero_point_terms": "They are harmonic, from the vibrations of 9 atoms at and around the reacting bonds, with all the others held. DFT's are from central differences of 0.03 Å, which soften the turning of an X–H, so that a free H₂'s or HF's reads up to about 200i cm⁻¹. "}, "known_errors": ["Where 17 saddles from the same search were set against experiments, mostly for small molecules on silicon and metals, r²SCAN+rVV10's energy from the gas was off by 0.38 eV on average (70% of their mean size), and too low in 16. Against seven measured activation energies of eliminations from silanes, halodisilanes and germanes in the gas, r²SCAN+rVV10 with zero-point terms was off by 0.18 eV on average (8%), and missed our mark on the changes between like reactions (0.28 eV off, or about 100% of their mean size). On those molecules ωB97M-V (7%) and CCSD(T) (5%) met our marks. The highest step of one atom's removal didn't predict the measured activation energies of eight whole etches of Si and SiO₂, and missed our mark. Three of those, all by halogens or their atoms, had a stage for which no path to a stable product was found, and the other five were off by 0.8 eV on average (about 80%). These checks, and any counts of repeated searches, are from calculations in our DFT code, another code. The quickest 26 of 28 steps that were searched afresh in both codes had the same sort of outcome, though in one a search found only a part of the path. Their r²SCAN+rVV10 barriers and other energies differed by a mean 0.018 eV (under 2%), and by at most 0.05 eV but for two reaction energies (0.13 and 0.28 eV), whose searches probably found different products. The other 2 weren't compared.", "In a random 44 steps with a whole barrier, a harder search from another seed moved that by a mean 0.04 eV (3%), and lowered no highest saddle by over 0.05 eV, but in two it found only a barrier 0.3 or 0.5 eV (5 or 48%) higher. Of eight with a partial or stray path, it lowered one by 1.05 eV (75% of those barriers' mean). Of 11 with no barrier, it gave a saddle in one. ", "Energies are electronic ones, extrapolated to no smearing, with no zero-point, thermal or entropy terms and no spin–orbit coupling. They hold for this slab and coverage, and the slab's size wasn't varied for this case.", "A lower adsorbed form may still lie nearby. "], "doubts": ["The crystal's own narrow channels run straight through the slab, to its held back.", "Some of these results are doubtful; see the notes after them."], "reacting_bonds": {"mechanism_searched": "The reacting Si atom gains Cl, and the S atom from which it parts gains H.", "site_and_mechanism": "directly", "bonds_to_form": ["Si85–Cl159", "S157–H160"], "bonds_to_break": ["Cl159–H160", "Si85–S157"]}, "outcome": "One saddle was found on the path.", "values": [{"quantity": "barrier", "definition": "The energy of the saddle less that of the adsorbed complex. The path itself starts 0.61 eV above the latter, and no barrier between those two was calculated.", "eV": {"r²SCAN+rVV10": 2.24, "CCSD(T) on a cluster": 2.42, "HSE06-D3(BJ)": 2.35, "rev-vdW-DF2": 2.06, "RPBE": 1.79, "ωB97M-V on a cluster": 2.32}, "agreement": "The slab's 3 methods with dispersion span 0.29 eV, or 13% of r²SCAN+rVV10's value.", "zero_point_term_to_add_eV": {"r²SCAN+rVV10": -0.15}}, {"quantity": "saddle's energy from the gas", "definition": "The energy of the saddle less that of the reactants apart. It's negative where the saddle lies below the gas's level.", "eV": {"r²SCAN+rVV10": 1.23, "CCSD(T) on a cluster": 1.61, "HSE06-D3(BJ)": 1.35, "rev-vdW-DF2": 1.15, "RPBE": 1.39, "ωB97M-V on a cluster": 1.44}, "agreement": "The slab's 3 methods with dispersion agree on the sign, and span 0.20 eV, or 16% of r²SCAN+rVV10's value. RPBE, without dispersion, has the same sign as r²SCAN+rVV10.", "zero_point_term_to_add_eV": {"r²SCAN+rVV10": 0.0}}, {"quantity": "reverse barrier", "definition": "The energy of the saddle less that of the path's end.", "eV": {"r²SCAN+rVV10": 1.87, "CCSD(T) on a cluster": 2.24, "HSE06-D3(BJ)": 1.96, "rev-vdW-DF2": 1.74, "RPBE": 1.78, "ωB97M-V on a cluster": 2.09}, "agreement": "The slab's 3 methods with dispersion span 0.22 eV, or 12% of r²SCAN+rVV10's value.", "zero_point_term_to_add_eV": {"r²SCAN+rVV10": -0.05}}, {"quantity": "adsorption energy", "definition": "The energy of the adsorbed complex less that of the reactants apart. It's negative where the gas binds, and includes a proton's move to a base. Only places near the reacting sites were searched.", "eV": {"r²SCAN+rVV10": -1.01, "CCSD(T) on a cluster": -0.81, "HSE06-D3(BJ)": -1.01, "rev-vdW-DF2": -0.91, "RPBE": -0.4, "ωB97M-V on a cluster": -0.88}, "agreement": "The slab's 3 methods with dispersion agree on the sign, and span 0.10 eV, or 10% of r²SCAN+rVV10's value. RPBE, without dispersion, has the same sign as r²SCAN+rVV10.", "zero_point_term_to_add_eV": {"r²SCAN+rVV10": 0.15}}, {"quantity": "reaction energy", "definition": "The energy of the products apart less that of the reactants apart. It's negative where the step releases energy. The surface after was relaxed from this path's end, and may not be in its lowest form.", "eV": {"r²SCAN+rVV10": -0.36, "CCSD(T) on a cluster": -0.33, "HSE06-D3(BJ)": -0.29, "rev-vdW-DF2": -0.33, "RPBE": -0.42, "ωB97M-V on a cluster": -0.35}, "agreement": "The slab's 3 methods with dispersion agree on the sign, and span 0.07 eV, or 19% of r²SCAN+rVV10's value. RPBE, without dispersion, has the same sign as r²SCAN+rVV10.", "zero_point_term_to_add_eV": {"r²SCAN+rVV10": 0.0}}, {"quantity": "reaction energy before anything leaves", "definition": "The energy of the path's end less that of the reactants apart.", "eV": {"r²SCAN+rVV10": -0.65, "CCSD(T) on a cluster": -0.63, "HSE06-D3(BJ)": -0.61, "rev-vdW-DF2": -0.59, "RPBE": -0.4, "ωB97M-V on a cluster": -0.65}, "agreement": "The slab's 3 methods with dispersion agree on the sign, and span 0.06 eV, or 9% of r²SCAN+rVV10's value. RPBE, without dispersion, has the same sign as r²SCAN+rVV10.", "zero_point_term_to_add_eV": {"r²SCAN+rVV10": 0.04}}, {"quantity": "desorption energy of what leaves", "definition": "The energy of the products apart less that of the path's end. It includes the surface's relaxation afterwards, and no barrier to it was searched for.", "eV": {"r²SCAN+rVV10": 0.29, "CCSD(T) on a cluster": 0.3, "HSE06-D3(BJ)": 0.32, "rev-vdW-DF2": 0.26, "RPBE": -0.02, "ωB97M-V on a cluster": 0.3}, "agreement": "The slab's 3 methods with dispersion agree on the sign, and span 0.06 eV, or 21% of r²SCAN+rVV10's value.", "zero_point_term_to_add_eV": {"r²SCAN+rVV10": -0.04}}], "rate_constants": {"about": "log₁₀ of rates in s⁻¹ over one saddle at one site, by harmonic transition-state theory. Each takes its method's energies, and r²SCAN+rVV10's quantum vibrations of the atoms that the zero-point terms cover, with those under 50 cm⁻¹ raised to that. The spread is that of the methods with dispersion. It isn't the whole error, since tunnelling, other paths, anharmonic motion and the other atoms' entropy are left out. None is given where a barrier is too low for the theory, or from a molecule that the method binds by under 3kT. They haven't been checked against measurements, and aren't rates of growth or etching.", "tables": [{"of": "From the gas over the saddle. It's for a free site and an ideal gas at 1 Torr, and holds while adsorbed molecules mostly desorb again. None is given where they would mostly fill the site.", "rates": [{"celsius": 250, "log10_per_second": {"r²SCAN+rVV10": -8.5, "CCSD(T) on a cluster": -12.2, "HSE06-D3(BJ)": -9.6, "rev-vdW-DF2": -7.7, "RPBE": -10.0, "ωB97M-V on a cluster": -10.5}, "spread_in_decades": 4.5}, {"celsius": 600, "log10_per_second": {"r²SCAN+rVV10": -3.6, "CCSD(T) on a cluster": -5.8, "HSE06-D3(BJ)": -4.3, "rev-vdW-DF2": -3.1, "RPBE": -4.5, "ωB97M-V on a cluster": -4.8}, "spread_in_decades": 2.7}]}, {"of": "From the adsorbed complex over the saddle. The molecule can desorb instead, so this doesn't rank gases by how readily they react. ", "rates": [{"celsius": 25, "log10_per_second": {"r²SCAN+rVV10": -21.9, "CCSD(T) on a cluster": -25.0, "HSE06-D3(BJ)": -23.8, "rev-vdW-DF2": -18.8, "RPBE": -14.2, "ωB97M-V on a cluster": -23.3}, "spread_in_decades": 6.2}, {"celsius": 250, "log10_per_second": {"r²SCAN+rVV10": -6.4, "CCSD(T) on a cluster": -8.1, "HSE06-D3(BJ)": -7.5, "rev-vdW-DF2": -4.6, "RPBE": -2.0, "ωB97M-V on a cluster": -7.2}, "spread_in_decades": 3.5}, {"celsius": 600, "log10_per_second": {"r²SCAN+rVV10": 2.0, "CCSD(T) on a cluster": 0.9, "HSE06-D3(BJ)": 1.3, "rev-vdW-DF2": 3.0, "RPBE": 4.6, "ωB97M-V on a cluster": 1.5}, "spread_in_decades": 2.1}]}, {"of": "Backwards from the path's end over the saddle. The molecule can desorb instead, so this doesn't rank gases by how readily they react.", "rates": [{"celsius": 25, "log10_per_second": {"r²SCAN+rVV10": -19.0, "CCSD(T) on a cluster": -25.1, "HSE06-D3(BJ)": -20.3, "rev-vdW-DF2": -16.7, "RPBE": null, "ωB97M-V on a cluster": -22.6}, "spread_in_decades": 8.4}, {"celsius": 250, "log10_per_second": {"r²SCAN+rVV10": -5.6, "CCSD(T) on a cluster": -9.2, "HSE06-D3(BJ)": -6.4, "rev-vdW-DF2": -4.4, "RPBE": null, "ωB97M-V on a cluster": -7.7}, "spread_in_decades": 4.8}, {"celsius": 600, "log10_per_second": {"r²SCAN+rVV10": 1.4, "CCSD(T) on a cluster": -0.7, "HSE06-D3(BJ)": 1.0, "rev-vdW-DF2": null, "RPBE": null, "ωB97M-V on a cluster": 0.2}}]}]}, "notes": ["In the adsorbed complex a proton is already shared or has passed to a base, and no other bond has changed. That is the lowest state found before the highest saddle.", "A separate search over sites and conformers found no product of this equation alone that lies more than 0.05 eV below this path's.", "The first search's path had its top at +1.23 eV from the reactants apart in r²SCAN+rVV10, and a saddle at which none of the step's bonds was clearly changing. So the search was repeated from another seed. That gave a path whose saddles and end reach +1.23 eV, and whose reaction energy, with any further reactions, is -0.36 eV. It was less sound or not clearly better, so this record gives the first. The first's reaction energy is -0.36 eV."], "states": {"about": "All of these are r²SCAN+rVV10's, unless a key names another method. An atom's number is its place in the cell, and a bonded neighbour is any atom within about 1.3 times the sum of the covalent radii, which at a saddle can be a mere contact. Energies count from the surface before the step, with any arriving gas far away. An imaginary wavenumber is from DFT's curvature along a direction that the optimiser's model gave, so its size is roughly a lower limit. Stiff vibrations are the harmonic ones above 1300 cm⁻¹, of the atoms around the reacting bonds alone. A slab's gap and edges are those of the whole thin slab at its k-points, surface states and underside included, so they aren't the material's own. Where a molecule has no bound empty level, its LUMO is a state of its box. The dipole is the whole cell's, and is positive where its positive end is on top. Bader's charges are from VASP's smooth valence density, in basins that critic2 found, and in tests lay up to 0.23 e from those of our DFT code (about 6% of Si's, and 10% of H's). ", "in_order": [{"state": "the surface before the step", "is": "a minimum", "lengths_Å": {"Si85–S157": 2.16}, "stiff_vibrations_per_cm": [2632, 3404], "bonded_neighbours_Å": {"Si85": "N99 1.70, N94 1.72, N79 1.73, S157 2.16", "S157": "H158 1.34, Si85 2.16"}, "bader_charges_e": {"Si85": 3.0, "S157": -0.72}, "gap_eV": {"r²SCAN+rVV10": 3.91, "HSE06-D3(BJ)": 4.36}, "band_edges_from_the_vacuum_eV": {"r²SCAN+rVV10": {"highest_filled": -4.55, "lowest_empty": -0.64}, "HSE06-D3(BJ)": {"highest_filled": -5.16, "lowest_empty": -0.8}}, "dipole_e_Å": 0.5}, {"state": "the arriving gas", "is": "a molecule of HCl", "lengths_Å": {"Cl159–H160": 1.28}, "stiff_vibrations_per_cm": [2979], "bonded_neighbours_Å": {"Cl159": "H160 1.28", "H160": "Cl159 1.28"}, "bader_charges_e": {"Cl159": -0.3, "H160": 0.3}, "homo_lumo_gap_eV": {"r²SCAN+rVV10": 7.79, "HSE06-D3(BJ)": 8.3}}, {"state": "the adsorbed complex", "is": "a minimum off the path, the lowest that was found before the step's heavy atoms react, which may lie at another site", "energy_eV": -1.01, "lengths_Å": {"Cl159–H160": 1.91, "H160–N139": 1.07, "H160–H145": 1.64}, "stiff_vibrations_per_cm": [2519, 2627, 3418], "bonded_neighbours_Å": {"N139": "H143 1.02, H145 1.03, H160 1.07, Si88 1.83", "H145": "N139 1.03", "Cl159": "none", "H160": "N139 1.07"}, "bader_charges_e": {"N139": -1.55, "H145": 0.51, "Cl159": -0.77, "H160": 0.54, "sum over the atoms from the gas": -0.23}, "gap_eV": {"r²SCAN+rVV10": 4.24, "HSE06-D3(BJ)": 4.83}, "dipole_e_Å": -0.13, "other_bonds_since_the_reactants": "N139–H160 formed"}, {"state": "the path's start", "is": "a minimum", "energy_eV": -0.41, "lengths_Å": {"Si85–Cl159": 4.45, "S157–H160": 2.08, "Cl159–H160": 1.34, "Si85–S157": 2.19}, "stiff_vibrations_per_cm": [2179, 2622, 3379], "bonded_neighbours_Å": {"Si85": "N99 1.70, N94 1.71, N79 1.72, S157 2.19", "S157": "H158 1.35, Si85 2.19", "Cl159": "H160 1.34", "H160": "Cl159 1.34"}, "bader_charges_e": {"Si85": 3.0, "S157": -0.67, "Cl159": -0.45, "H160": 0.35, "sum over the atoms from the gas": -0.1}, "gap_eV": {"r²SCAN+rVV10": 4.05, "HSE06-D3(BJ)": 4.53}, "dipole_e_Å": 0.18}, {"state": "the saddle", "is": "a saddle", "energy_eV": 1.23, "lengths_Å": {"Si85–Cl159": 3.48, "S157–H160": 1.41, "Cl159–H160": 1.93, "Si85–S157": 3.75}, "angles_deg": {"H160–Cl159–Si85": 69, "S157–Si85–Cl159": 55, "Cl159–H160–S157": 173, "Si85–S157–H160": 62}, "stiff_vibrations_per_cm": [1858, 2694, 3427], "bonded_neighbours_Å": {"Si85": "N99 1.65, N94 1.66, N79 1.68", "S157": "H158 1.34, H160 1.41", "Cl159": "none", "H160": "S157 1.41"}, "bader_charges_e": {"Si85": 2.93, "S157": -0.19, "Cl159": -0.75, "H160": 0.2}, "gap_eV": {"r²SCAN+rVV10": 2.73, "HSE06-D3(BJ)": 3.64}, "dipole_e_Å": -0.42}, {"state": "the path's end", "is": "a minimum", "energy_eV": -0.65, "lengths_Å": {"Si85–Cl159": 2.11, "S157–H160": 1.34, "Cl159–H160": 2.92, "Si85–S157": 5.82}, "stiff_vibrations_per_cm": [2554, 2687, 3389], "bonded_neighbours_Å": {"Si85": "N99 1.69, N94 1.71, N79 1.72, Cl159 2.11", "S157": "H160 1.34, H158 1.35", "Cl159": "Si85 2.11", "H160": "S157 1.34"}, "bader_charges_e": {"Si85": 3.05, "S157": 0.01, "Cl159": -0.79, "H160": -0.04}, "gap_eV": {"r²SCAN+rVV10": 3.93, "HSE06-D3(BJ)": 4.45}, "dipole_e_Å": 0.27}, {"state": "the surface after the step", "is": "a minimum", "lengths_Å": {"Si85–Cl159": 2.1}, "stiff_vibrations_per_cm": [3389], "bonded_neighbours_Å": {"Si85": "N99 1.69, N94 1.71, N79 1.72, Cl159 2.10", "Cl159": "Si85 2.10"}, "bader_charges_e": {"Si85": 3.05, "Cl159": -0.79}, "gap_eV": {"r²SCAN+rVV10": 3.91, "HSE06-D3(BJ)": 4.36}, "band_edges_from_the_vacuum_eV": {"r²SCAN+rVV10": {"highest_filled": -4.51, "lowest_empty": -0.6}, "HSE06-D3(BJ)": {"highest_filled": -5.14, "lowest_empty": -0.77}}, "dipole_e_Å": 0.53}, {"state": "the leaving gas", "is": "a molecule of H₂S", "lengths_Å": {"S157–H160": 1.34}, "stiff_vibrations_per_cm": [2690, 2704], "bonded_neighbours_Å": {"S157": "H160 1.34, H158 1.34", "H160": "S157 1.34"}, "bader_charges_e": {"S157": 0.12, "H160": -0.06}, "homo_lumo_gap_eV": {"r²SCAN+rVV10": 6.16, "HSE06-D3(BJ)": 6.46}}]}, "structures": {"about": "Positions in Å of the reacting groups and the atoms that hold them, with the vacuum along +z. The minima and saddles are r²SCAN+rVV10's. The slab is periodic in its plane, so two bonded atoms may be printed a cell apart.", "the path's start": "N79 1.95 1.37 11.56; Si85 1.52 2.24 12.99; N94 2.20 3.81 13.17; N99 -0.17 2.41 12.94; S157 2.08 1.36 14.91; H158 1.51 0.16 14.71; Cl159 -0.25 2.67 17.04; H160 0.65 2.17 16.19", "the saddle": "N79 1.99 1.40 11.51; Si85 1.49 2.37 12.79; N94 2.20 3.81 13.20; N99 -0.16 2.36 12.93; S157 3.40 1.04 15.72; H158 3.03 -0.25 15.74; Cl159 0.33 2.30 16.06; H160 2.09 1.52 15.95", "the path's end": "N79 1.96 1.38 11.56; Si85 1.52 2.25 12.98; N94 2.19 3.81 13.14; N99 -0.16 2.41 12.94; S157 4.77 -0.37 17.04; H158 4.47 -0.92 15.84; Cl159 2.01 1.32 14.81; H160 4.15 0.77 16.73"}, "notes_on_the_results": {"doubts": ["The path's start lies 0.61 eV above the adsorbed complex. No path up to it was converged, so a higher saddle may lie there.", "Another proposed path, which might be lower, came to nothing in DFT. It reacted in another way first.", "At the saddle none of the step's own bonds is clearly forming or breaking: each is either well beyond a bond's length or little changed by the unstable mode, in which S157 moves most. So it's either a very loose saddle or that of another motion on the way, such as a group's turning. Values that rest on it are this path's, and a better path may lie lower."]}, "run_times": ["relaxations with the learned potential PET-MAD and D3(BJ) (158 atoms): 125 s on 8 vCPUs (AMD EPYC).", "search for the step's paths with the learned potential PET-MAD and D3(BJ), 2 runs (160 atoms): 3,725 to 5,377 s each on 16 vCPUs (AMD EPYC).", "starts for a second search with the learned potential PET-MAD and D3(BJ), 2 runs (160 atoms): 250 to 543 s each on 8 vCPUs (AMD EPYC, Intel Xeon).", "searches for saddles and their ends with a learned potential, and not DFT, 2 runs (160 atoms): 29 to 44 s each on one shared H100.", "single points on a second search's paths with the learned potential PET-MAD and D3(BJ), 2 runs (160 atoms): 97 to 123 s each on 4 vCPUs (AMD EPYC, Intel Xeon).", "search for the lowest product with the learned potential PET-MAD and D3(BJ) (160 atoms): 404 s on 16 vCPUs (AMD EPYC).", "first guesses at the step's saddles with the learned potential PET-MAD and D3(BJ) (160 atoms): 583 s on 16 vCPUs (Intel Xeon).", "relaxations with a learned potential, and not DFT (157 atoms): 25 s on one shared H100.", "checks of the proposed structures with the learned potential PET-MAD and D3(BJ) (160 atoms): 51 s on 8 vCPUs (Intel Xeon).", "search for adsorbed complexes with the learned potential PET-MAD and D3(BJ) (160 atoms): 1,236 s on 16 vCPUs (AMD EPYC).", "single points of a molecule or a capped cluster in HSE06-D3(BJ), ωB97M-V, r²SCAN+rVV10, in a triple-zeta basis, in PySCF, 8 runs (2 to 19 atoms): 6 to 194 s each on 8 vCPUs (AMD EPYC).", "CCSD(T) of a molecule or a capped cluster in a triple-zeta basis, with MP2 in a quadruple-zeta one, in PySCF, 6 runs (16 to 19 atoms): 194 to 538 s each on 16 vCPUs (AMD EPYC, Intel Xeon).", "CCSD(T) of a molecule or a capped cluster in a triple-zeta basis, with MP2 in a quadruple-zeta one, in PySCF, 2 runs (2 to 3 atoms): 8 s each on 8 vCPUs (AMD EPYC)."]}